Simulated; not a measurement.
{"formula": "ZnMnSnS4", "space_group": "Imma", "property": "Mössbauer parameters", "of": {"nucleus": "119Sn"}, "method": {"name": "r²SCAN", "program": "dft", "known_error": "In our tests its isomer shifts missed 27 measured ones by 0.12 mm/s on average, and its splittings were typically a quarter off, and too large for tin(II)."}, "notes": ["The parameters are for atoms at rest. Velocities are for the γ ray of 23.87 keV. The splitting has the sign of eQVzz, for the excited level's tabulated quadrupole moment Q of −132 mb (Stone, IAEA, INDC(NDS)-0833, 2021).", "The hyperfine field rests on the calculated magnetic order, leaves out its orbital and dipolar parts, and isn't given as a value. At Sb in Pd₂MnSb it was 15% too large (Phys. Rev. C 13, OSTI 7362589).", "The isomer shift is against CaSnO₃ or SnO₂, from the density at the nucleus by a straight line that is fitted to the measured shifts of 27 sites. How well it ranks similar crystals hasn't been tested.", "Spin–orbit coupling is left out, which can move the gradients at and beside Sn. In our tests it moved some heavy elements' by next to nothing, and Bi's in Bi₂Se₃ by over half.", "The gradients are those of the magnetic state, whose order, uneven filling of the orbitals or slight distortion can give a site a gradient or an asymmetry that the structure's symmetry forbids.", "The remaining notes are on the crystal's structure and ground state.", "r²SCAN can give a metal moments that are too large, or that the real one lacks, and can choose the wrong order."], "caution": "The crystal's structure or ground state is in some doubt; see the notes after the results.", "structure": {"cell": {"a": 7.331, "b": 7.509, "c": 10.415}, "sites": [["Zn", "4e", 0, 0.25, 0.6458], ["Mn", "4c", 0.25, 0.25, 0.25], ["Sn", "4a", 0, 0, 0], ["S", "8h", 0, 0.0158, 0.2421], ["S", "8i", 0.2454, 0.25, 0.0031]], "relaxed_in": "r²SCAN", "starting_structure": "a calculated one from the Alexandria database"}, "values": {"sites": {"Sn": {"isomer_shift_mm_per_s": 1.19, "quadrupole_splitting_mm_per_s": 0.56, "Vzz_1e21_V_per_m2": -6.7, "asymmetry": 0.21, "Vzz_axis": "along c (towards a neighbouring S)", "contact_hyperfine_field_T": null}}}, "ground_state": {"method": "r²SCAN", "program": "dft", "energy_above_hull_meV_per_atom": 41, "magnetic_order": "antiferromagnetic"}, "notes_on_the_results": {"notes": ["At Sn the calculation gives a contact hyperfine field of zero.", "By Löwdin's projections, Sn's valence shell holds 1.19 s and 1.97 p electrons, of which the p orbital along the axis of Vzz holds 0.67 electrons, and the two across it 0.65 each on average. These counts move charge from anions to cations, so they compare only between sites with like neighbours, and to about 0.03 electron. In our tests an imbalance of under 0.2 electron followed the gradient poorly. In a few test crystals an s electron was worth about +3.6 mm/s of shift, and a p electron −0.4.", "The remaining notes are on the crystal's structure and ground state.", "The ground state's bands, in r²SCAN, touch or overlap only slightly, and that functional can close a real gap."]}, "run_times": {"this_property": ["r²SCAN single point with electric field gradients, 2 runs (28 atoms, spin-polarised): 35 s (96 k-points) and 40 s (200 k-points) on 16 vCPUs (AMD EPYC).", "r²SCAN single point (28 atoms, 150 k-points, spin-polarised): 85 s on 16 vCPUs (Intel Xeon).", "Together these used 43 vCPU-minutes."]}}